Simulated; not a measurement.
{"what": "the Hf 4f XPS line, atom by atom", "series": ["the Hf 4f line in this stack, by the atom's bonds and depth, with typical atoms of the commonest and the most unlike bondings"], "stack": "monoclinic HfO₂(001) between TaC(001) electrodes", "model": "The clean cell has 310 atoms and an area of 132 Å², with sides of 11.5 and 11.6 Å. It repeats the electrode and the oxide with no vacuum, so it's a shorted capacitor with two interfaces, whose outer planes of metal are 19.3 Å apart. The electrode is 5 atomic planes of rock-salt TaC(001). It's strained by +1.8% and +0.5% in the plane, to fit the oxide, which has r²SCAN's lattice. The oxide has its exact formula, with no further oxygen for the electrode. From interface 1 to 2, its planes of 10 cations have 13, 17, 20, 20, 20, 18 and 12 O atoms before, between and after them. The electrode has drawn O outwards, so that the oxide's outer layers are rebuilt and have O vacancies of their own. The learned potential PET-MAD annealed its faces from 2200 K, with springs that kept the electrode whole and the layers from mixing. r²SCAN took the lowest of 2 such stacks, tried 14 local disturbances on it (none of the last round lowered it by over 0.06 eV), and relaxed its atoms and period. It is one model, and a real interface has many structures. ", "method": "XPS binding energies by ΔSCF in VASP 6.6.1, with plane waves to 420 eV and PAW potentials, in the meta-GGA r²SCAN, the meta-GGA LAK and the GGA PBEsol, each self-consistent. A binding energy is the total energy with one core electron taken from one atom, less the ground state's, with the atoms held. The valence electrons relax about the hole. The hole is spherical and has no spin, and the other core electrons are frozen, so there are no multiplets, spin–orbit splittings, satellites or widths. The structures were relaxed beforehand in our DFT code's r²SCAN. The runs have the one k-point (¼, ¼, 0), 0.2 eV of Gaussian smearing and no spin. The electron goes to the Fermi level, so the cell stays neutral. The hole's periodic images are removed by this study's own model of a Gaussian charge between grounded plates, with the oxide's calculated optical permittivity. The metal's electrons screen the hole, partly on its own atom, whose gain is counted in the bands within about 1 eV of the Fermi level. Holes are made only in the metal and within about 5.5 Å of it, since in so small a cell a further one and its images can pull the oxide's conduction band down to the Fermi level. The PAW files are C, Hf_sv_GW, O and Ta_sv_GW. Where mixing didn't settle, a run went on by direct minimisation, and any error from FEXCP is that first try's.", "known_errors": "Against measurements, this study's HSE06 values (r²SCAN's at metals) were off on average by 0.32 eV (28.4%) in 55 shifts of atoms at interfaces or defects (with the right sign in 50 of the 51 of 0.3 eV or more), 0.33 eV (12.1%) in 16 shifts between layers (with the right sign in 16 of the 16 of 0.3 eV or more) and 0.42 eV (42% of a typical shift of 1 eV) in 38 lines counted from another element's or from a metal's Fermi level. Our marks are 25% with nine right signs in ten for each of the first two groups, and 0.5 eV for the third. By those, the first misses. Without GeO₂'s values, whose miss led us to change Ge's PAW file, the first group was 0.29 eV (26.6%) off, and the first misses. 49 more measured values have no calculated one. A measured peak's assignment to a bonding is itself often inferred, and some were measured on another shell, as Ga's and Ge's 3d. As a test of the frozen core, HSE06's shifts between gas molecules were set against all-electron ΔSCF in PySCF: Hf 4f was, on average over 3 shifts, 0.29 eV (21%) too large. The oxide's binding energies include this model's interface dipole, and are probably too high: against 18 measurements, such stacks' barriers for electrons in our DFT code's HSE06 were 0.8 eV off on average (25%) with oxidised interfaces and 1.3 eV (42%) with stoichiometric ones, mostly too low. In r²SCAN, in two stacks on Ru, a 4 × 4 mesh of k-points lowered the metal's line by 0.12 to 0.13 eV, which can be most of a metal atom's shift, and six of the oxide's by up to 0.06 eV (6% of a shift of 1 eV). In four stacks, twice the area moved eight of the oxide's lines by −0.07 to +0.12 eV. It raised most those whose hole draws part of an electron into the oxide, as happens where the barrier is low. ", "notes": ["No value is given where the hole and its periodic images pull an empty level of the oxide down to the Fermi level, and so draw electrons from the metal, which sudden photoemission need not do. That is so in r²SCAN, LAK and PBEsol for Hf267 and Hf150.", "A hole within 3.5 Å of the metal can take much of an electron from it. Its value is then that of this well-screened state, which lies up to about 1 eV under the poorly screened one, may hold only part of the line's intensity, and doesn't count in a mean line. That is so in r²SCAN, LAK and PBEsol for Hf295, Hf149, Hf142, Hf145 and Hf300, and in PBEsol for Hf296.", "The far atoms' levels can show under 40% of a hole's charge, though it was seen to take little from the metal. Its value is then less sure, and doesn't count in a mean line. That is so in LAK for Hf296."], "conventions": "A shift is positive where the binding energy is higher, and counts from a layer's mean line in the clean stack: Hf 4f from that of the monoclinic HfO₂(001). A mean line is that of the layer's regular inner atoms, with their mean initial state and the mean screening of up to three of them. In the oxide they are those 3 to 5.5 Å from the metal, which screens them more than it would a thick film, and so unevenly that this zero is uncertain by a few tenths of an eV. A shift's initial-state part is that of the core's Kohn–Sham level in the ground state, and its final-state part is the rest, which comes from how the hole is screened. Each binding energy is calculated as a difference from the same line in a gas. A shift uses no measured value. Bader charges are our DFT code's, in r²SCAN, without the hole. Atoms keep their numbers in the clean stack. A depth counts from the plane that divides two layers, which an interface's own atoms can lie on either side of.", "mean_lines": [{"line": "Hf 4f", "layer": "monoclinic HfO₂(001)", "inner_atoms": 14, "of_which_a_hole_counts_in_the_mean": 0, "shift_eV": "the zero", "standard_deviation_of_their_initial_state_shifts_in_PBEsol_eV": 0.35}], "atoms_with_a_hole": [{"atom": "Hf149", "place": "2.3 Å into the monoclinic HfO₂(001) from the electrode's outer plane at interface 1", "bonds_angstrom": {"O139": 2.06, "O133": 2.078, "O158": 2.129, "O154": 2.158, "C120": 2.202, "O169": 2.45}, "bader_charge": 2.56, "Hf 4f binding energy from the Fermi level, less that of gaseous HfF₄ from the vacuum, eV": {"r²SCAN": -8.84, "LAK": -8.72, "PBEsol": -8.81}, "its_gain_of_electrons_with_the_hole_in_r²SCAN": 0.58}, {"atom": "Hf142", "place": "2.5 Å into the monoclinic HfO₂(001) from the electrode's outer plane at interface 1", "bonds_angstrom": {"O133": 1.926, "O157": 2.048, "O152": 2.086, "O163": 2.277, "C111": 2.377}, "bader_charge": 2.54, "Hf 4f binding energy from the Fermi level, less that of gaseous HfF₄ from the vacuum, eV": {"r²SCAN": -8.75, "LAK": -8.65, "PBEsol": -8.7}, "its_gain_of_electrons_with_the_hole_in_r²SCAN": 0.71}, {"atom": "Hf145", "place": "2.8 Å into the monoclinic HfO₂(001) from the electrode's outer plane at interface 1", "bonds_angstrom": {"O139": 2.021, "O131": 2.076, "O136": 2.13, "O155": 2.171, "O161": 2.185, "O160": 2.239, "C127": 2.742}, "bader_charge": 2.69, "Hf 4f binding energy from the Fermi level, less that of gaseous HfF₄ from the vacuum, eV": {"r²SCAN": -8.27, "LAK": -8.12, "PBEsol": -8.3}, "its_gain_of_electrons_with_the_hole_in_r²SCAN": 0.6}, {"atom": "Hf150", "place": "3.5 Å into the monoclinic HfO₂(001) from the electrode's outer plane at interface 1", "bonds_angstrom": {"O140": 1.96, "O134": 2.016, "O155": 2.039, "O170": 2.069, "O164": 2.197, "O159": 2.245}, "bader_charge": 2.64}, {"atom": "Hf267", "place": "5.5 Å into the monoclinic HfO₂(001) from the electrode's outer plane at interface 2", "bonds_angstrom": {"O258": 2.065, "O277": 2.083, "O272": 2.099, "O251": 2.13, "O287": 2.159, "O247": 2.231, "O281": 2.366}, "bader_charge": 2.71}, {"atom": "Hf295", "place": "3.4 Å into the monoclinic HfO₂(001) from the electrode's outer plane at interface 2", "bonds_angstrom": {"O304": 1.984, "O274": 2.065, "O289": 2.095, "O310": 2.125, "O285": 2.147, "O276": 2.171}, "bader_charge": 2.66, "Hf 4f binding energy from the Fermi level, less that of gaseous HfF₄ from the vacuum, eV": {"r²SCAN": -8.41, "LAK": -8.27, "PBEsol": -8.42}, "its_gain_of_electrons_with_the_hole_in_r²SCAN": 0.73}, {"atom": "Hf296", "place": "3.0 Å into the monoclinic HfO₂(001) from the electrode's outer plane at interface 2", "bonds_angstrom": {"O302": 1.875, "O286": 1.986, "O281": 2.121, "O276": 2.284, "Ta22": 3.079}, "bader_charge": 2.05, "Hf 4f binding energy from the Fermi level, less that of gaseous HfF₄ from the vacuum, eV": {"r²SCAN": -9.22, "LAK": -9.13, "PBEsol": -9.04}, "its_gain_of_electrons_with_the_hole_in_r²SCAN": 0.05}, {"atom": "Hf300", "place": "3.0 Å into the monoclinic HfO₂(001) from the electrode's outer plane at interface 2", "bonds_angstrom": {"O309": 1.913, "O290": 2.037, "O310": 2.061, "O280": 2.141, "O285": 2.178}, "bader_charge": 2.64, "Hf 4f binding energy from the Fermi level, less that of gaseous HfF₄ from the vacuum, eV": {"r²SCAN": -8.46, "LAK": -8.37, "PBEsol": -8.42}, "its_gain_of_electrons_with_the_hole_in_r²SCAN": 0.85}], "PBEsol's initial-state shifts of all the Hf atoms, with no hole": [{"layer": "monoclinic HfO₂(001)", "bonded_to": "four O and one C", "atoms": 1, "mean_eV": 0.06}, {"layer": "monoclinic HfO₂(001)", "bonded_to": "five O and one C", "atoms": 6, "mean_eV": -0.23, "range_eV": [-0.45, -0.09]}, {"layer": "monoclinic HfO₂(001)", "bonded_to": "six O and one C", "atoms": 3, "mean_eV": 0.14, "range_eV": [0.06, 0.28]}, {"layer": "monoclinic HfO₂(001)", "bonded_to": "five O", "atoms": 2, "mean_eV": 0.04, "range_eV": [-0.14, 0.23]}, {"layer": "monoclinic HfO₂(001)", "bonded_to": "six O", "atoms": 15, "mean_eV": 0.06, "range_eV": [-0.65, 0.61]}, {"layer": "monoclinic HfO₂(001)", "bonded_to": "seven O", "atoms": 32, "mean_eV": 0.4, "range_eV": [0.08, 0.65]}, {"layer": "monoclinic HfO₂(001)", "bonded_to": "four O and one Ta", "atoms": 1, "mean_eV": -0.39}], "median minutes for one hole on 32 CPUs, with each functional starting from the last one's orbitals": {"PBEsol": 34.5, "r²SCAN": 12.9, "LAK": 16.8}, "run_times": ["single points of the ground state in VASP, in PBEsol, then r²SCAN, then LAK (310 atoms): 1,476 s on 32 vCPUs (AMD EPYC).", "single points with a core hole in VASP, in PBEsol, then r²SCAN, then LAK, 8 runs (310 atoms): 2,135 to 10,384 s each on 32 vCPUs (AMD EPYC, Intel Xeon)."]}